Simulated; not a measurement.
{"material": "amorphous SiO₂/largely crystalline HfO₂ with an oxide layer of 75% C and 25% Lu", "family": "dipole layers between amorphous silica and largely crystalline hafnia", "design": {"dopant": "Lu", "codopant": "C", "share": 75}, "added_cations_1e14_per_cm2": {"C": 5.44, "Lu": 1.81}, "method": "Learned potentials made this structure. NEP89 quenched the two films, and PET-MAD relaxed them, and then, with every mass set to 25 u, melted the middle of the stack at 5000 K, held it at 3200 K for 4.5 ps, cooled it to 1400 K in 9 ps and then to 100 K, and relaxed it. r²SCAN at 500 eV (PAW, Γ point, dipole correction) then relaxed it for up to 12 steps, towards 0.12 eV/Å. Atoms tagged 0 stayed where the potentials put them, and those tagged 2 moved as one body. The undoped stacks' and crystalline oxides' values were calculated beforehand in the DFT code, with the same PAW files. A threshold shift is the vacuum step of a blank, which is the same stack with a layer of HfO₂, less this stack's. In trials with C alone, no chain of bonds joined the silica to the hafnia in 12 of 16 cells. The shift of such a cell is that of two separate faces with the oxide between them, and not of a bonded gate stack. About half of the carbon was free CO₂.", "check_against_measurements": "This method missed its check: for six elements, differences between mean shifts were 0.32 V off, where 0.25 was allowed and predicting no change gives 0.44. That supports a large change's direction, and not its size. The other quantities are unchecked. No measured shift was compared for C. No measured shift was compared for Lu.", "limits": "There is no silicon channel, gate metal or fixed charge, and the layer was put at the interface by hand. The potentials have no explicit long-range electrostatics. PET-MAD's energies favour large dipoles more than r²SCAN's do, so it probably exaggerates differences between layers. The slab's free faces can set its gap. The melt's height is fixed by an assumed volume for each oxide, which the added thickness mostly repeats.", "note": "This is one small glass. Its step scatters from glass to glass by 0.6 to 1.2 V, depending on the layer, so only the mean of many is a prediction. A state's shares are as the DFT code divides it among the atoms, and another division would give other shares.", "zero_of_the_shifts": "The blank only adds HfO₂ to HfO₂, which should shift nothing, yet its vacuum step lies 0.26 ± 0.05 V from that of the stack with no layer, for an unknown cause. So the zero of these shifts is unsure by about that much, and those from the blank were mostly more negative than the measured ones.", "threshold_shift_of_all_cells_V": {"mean": -0.466, "standard_error": 0.112, "cells": 119, "mean_from_the_stack_with_no_layer": -0.196}, "r2SCAN": {"vacuum_step_hafnia_less_silica_eV": -1.764, "slab_gap_eV": 3.797, "highest_filled_state_shares": {"Si": 0.0, "O": 0.94, "Hf": 0.04, "C": 0.01, "Lu": 0.02}, "lowest_empty_state_shares": {"Si": 0.0, "O": 0.41, "Hf": 0.56, "C": 0.03, "Lu": 0.0}, "threshold_shift_V": -0.328, "largest_force_left_eV_per_angstrom": 1.335, "dopants": {"C": {"effective_coordination_number": 2.38, "oxygen_bond_angstrom": 1.218, "share_of_its_oxygens_on_Si": 0.0, "share_of_its_oxygens_on_Hf": 0.33}, "Lu": {"effective_coordination_number": 5.15, "oxygen_bond_angstrom": 2.196, "share_of_its_oxygens_on_Si": 0.09, "share_of_its_oxygens_on_Hf": 0.64}}, "Si_O_Si_bridges": 47, "oxygens_on_one_Si": 2, "O_O_bonds": 0}, "structure_from_the_learned_potentials": {"cell_angstrom": [10.5, 10.5, 30.0], "elements": "Si O Si Si Si O O O O Si O O Si O O O O O Si O O Si O O Si Si O Si O Si O O O O Si O O Si O Si O O O Si Si O Si Si Si O Si O O O Si O O O O O O O O Si O O O O O Si O O O Hf Hf Hf Hf Hf Hf O Hf O Hf O O O O O Hf Hf O O O O Hf O O O Hf O O O O O Hf O O O O Hf Hf Hf Hf O O O O O O O O Hf O Hf O O O Hf O O O O Hf O O O O Hf O Hf O O Hf O O O C O C O C Lu O O O O O O C O O C O C O O Lu", "tags": "11110110001110111110001100100110001001000111100100111100011001000011011112122121111121212221122221111212121121221211221111211221112211222222122211111111111111111111111", "positions_angstrom": [[8.893, 8.827, 11.734], [8.614, 10.383, 11.951], [6.212, 7.562, 11.697], [2.278, 7.236, 9.428], [8.864, 7.868, 6.325], [10.153, 2.073, 11.809], [1.531, 6.054, 10.259], [5.533, 2.681, 6.663], [7.373, 4.471, 6.023], [2.384, 2.802, 8.878], [2.555, 9.408, 12.776], [9.303, 3.966, 10.301], [4.954, 4.886, 11.686], [10.433, 10.126, 8.554], [4.226, 10.089, 10.438], [8.747, 1.252, 9.743], [7.951, 5.903, 9.574], [3.279, 1.767, 9.679], [7.86, 7.481, 9.357], [9.747, 3.645, 5.374], [7.304, 3.575, 8.467], [9.928, 2.061, 5.754], [5.96, 6.044, 12.233], [8.769, 5.55, 17.146], [4.35, 5.27, 8.783], [6.373, 3.944, 7.173], [2.51, 8.318, 10.572], [0.784, 9.171, 7.542], [3.167, 4.187, 8.664], [1.85, 5.669, 11.826], [0.858, 4.402, 12.059], [6.188, 0.344, 5.644], [8.029, 0.079, 7.489], [1.421, 7.861, 8.227], [0.139, 3.396, 11.005], [2.064, 2.247, 7.415], [4.922, 0.519, 7.997], [5.925, 1.988, 11.936], [10.311, 8.581, 6.404], [8.949, 4.845, 6.156], [3.718, 6.763, 8.862], [1.655, 6.877, 12.887], [7.604, 8.059, 12.396], [8.526, 4.516, 9.02], [4.602, 0.868, 9.561], [1.906, 10.106, 6.858], [2.13, 1.106, 6.282], [8.748, 1.367, 11.369], [5.07, 1.144, 6.496], [5.334, 5.141, 7.514], [3.569, 9.094, 11.492], [4.834, 8.305, 12.122], [5.774, 1.646, 10.326], [6.421, 7.806, 10.079], [7.746, 10.481, 5.884], [3.649, 1.097, 5.698], [9.071, 6.394, 5.65], [5.192, 4.904, 10.092], [5.286, 3.451, 12.283], [9.815, 1.931, 7.383], [0.899, 1.515, 5.283], [5.929, 5.906, 16.323], [9.45, 4.824, 7.712], [9.256, 0.728, 8.322], [8.181, 7.773, 7.81], [7.981, 8.925, 5.444], [3.4, 5.238, 11.995], [6.972, 5.635, 19.087], [8.751, 1.072, 5.166], [1.216, 8.428, 13.157], [8.95, 8.342, 10.186], [1.082, 3.02, 9.766], [2.608, 9.059, 19.947], [7.084, 9.144, 24.404], [1.488, 7.363, 19.496], [8.834, 6.56, 23.305], [5.332, 1.308, 23.303], [3.628, 4.985, 20.688], [5.332, 6.558, 23.306], [2.617, 3.073, 18.914], [7.084, 4.531, 20.774], [7.376, 3.056, 19.314], [5.685, 1.934, 19.395], [10.373, 8.585, 12.287], [1.831, 10.439, 24.774], [8.805, 3.511, 21.273], [0.087, 5.152, 22.826], [1.845, 3.61, 20.914], [0.083, 9.147, 24.405], [1.832, 6.558, 23.31], [0.079, 10.401, 22.821], [4.176, 0.515, 19.044], [7.334, 7.98, 18.386], [3.581, 10.396, 22.819], [0.083, 3.895, 24.407], [7.084, 2.421, 23.015], [1.83, 2.745, 24.83], [5.348, 6.08, 21.156], [9.462, 1.034, 18.221], [5.881, 10.415, 15.907], [8.78, 6.087, 20.974], [8.834, 7.996, 24.832], [2.72, 10.183, 16.062], [5.332, 10.437, 24.776], [6.899, 9.694, 17.348], [0.084, 7.677, 23.015], [0.43, 2.664, 19.513], [9.858, 7.374, 16.949], [8.831, 10.438, 24.78], [3.178, 9.685, 17.848], [8.834, 1.309, 23.305], [3.583, 9.144, 24.403], [5.528, 7.194, 19.252], [1.832, 7.998, 24.834], [1.847, 8.102, 17.597], [5.526, 8.618, 20.603], [7.085, 10.394, 22.819], [3.582, 7.671, 23.018], [7.232, 0.597, 18.692], [7.285, 7.402, 15.189], [0.748, 0.205, 17.824], [4.192, 9.935, 20.833], [0.082, 2.429, 23.012], [8.912, 6.816, 18.972], [10.115, 5.79, 15.333], [7.084, 7.671, 23.016], [8.83, 5.187, 24.777], [0.434, 9.152, 16.559], [3.632, 6.282, 19.172], [1.022, 2.993, 15.28], [5.333, 2.745, 24.829], [3.579, 5.144, 22.823], [10.365, 4.548, 20.867], [5.327, 1.092, 21.212], [7.08, 5.145, 22.821], [3.582, 2.422, 23.016], [5.331, 5.186, 24.779], [3.581, 3.893, 24.407], [8.834, 2.746, 24.832], [1.83, 1.31, 23.301], [0.19, 5.636, 19.179], [5.333, 7.996, 24.83], [7.083, 3.893, 24.405], [1.832, 5.188, 24.786], [4.894, 8.616, 17.842], [8.947, 9.965, 16.962], [5.312, 2.772, 16.17], [4.369, 8.165, 14.82], [1.668, 2.361, 14.573], [0.808, 8.777, 14.667], [6.615, 6.638, 15.74], [4.274, 0.346, 14.644], [3.077, 6.339, 15.411], [5.403, 2.844, 17.512], [10.215, 8.213, 19.53], [6.313, 3.253, 15.563], [7.542, 2.197, 12.023], [2.31, 1.703, 13.849], [1.662, 3.039, 19.674], [4.297, 2.278, 15.64], [5.148, 3.628, 20.463], [9.649, 6.19, 16.356], [9.067, 2.411, 17.062], [3.703, 7.254, 15.111], [5.247, 0.895, 12.868], [1.896, 6.279, 21.202], [7.538, 3.787, 17.314]]}, "structure_after_r2SCAN": {"cell_angstrom": [10.5, 10.5, 30.0], "elements": "Si O Si Si Si O O O O Si O O Si O O O O O Si O O Si O O Si Si O Si O Si O O O O Si O O Si O Si O O O Si Si O Si Si Si O Si O O O Si O O O O O O O O Si O O O O O Si O O O Hf Hf Hf Hf Hf Hf O Hf O Hf O O O O O Hf Hf O O O O Hf O O O Hf O O O O O Hf O O O O Hf Hf Hf Hf O O O O O O O O Hf O Hf O O O Hf O O O O Hf O O O O Hf O Hf O O Hf O O O C O C O C Lu O O O O O O C O O C O C O O Lu", "tags": "11110110001110111110001100100110001001000111100100111100011001000011011112122121111121212221122221111212121121221211221111211221112211222222122211111111111111111111111", "positions_angstrom": [[9.015, 8.764, 11.74], [8.765, 10.33, 11.929], [6.291, 7.562, 11.711], [2.298, 7.264, 9.434], [8.864, 7.868, 6.325], [10.214, 2.07, 11.8], [1.571, 6.094, 10.295], [5.533, 2.681, 6.663], [7.373, 4.471, 6.023], [2.384, 2.802, 8.878], [2.662, 9.411, 12.763], [9.321, 3.973, 10.303], [5.018, 4.868, 11.673], [10.433, 10.126, 8.554], [4.346, 10.095, 10.446], [8.766, 1.247, 9.749], [7.938, 5.89, 9.57], [3.28, 1.752, 9.678], [7.907, 7.47, 9.362], [9.747, 3.645, 5.374], [7.304, 3.575, 8.467], [9.928, 2.061, 5.754], [6.012, 6.039, 12.218], [9.468, 5.23, 16.907], [4.35, 5.27, 8.783], [6.373, 3.944, 7.173], [2.606, 8.356, 10.551], [0.784, 9.171, 7.542], [3.167, 4.187, 8.664], [1.92, 5.646, 11.835], [0.888, 4.411, 12.061], [6.188, 0.344, 5.644], [8.029, 0.079, 7.489], [1.421, 7.861, 8.227], [0.158, 3.41, 11.01], [2.064, 2.247, 7.415], [4.922, 0.519, 7.997], [6.008, 1.983, 11.935], [10.311, 8.581, 6.404], [8.949, 4.845, 6.156], [3.718, 6.763, 8.862], [1.837, 6.852, 12.907], [7.691, 8.04, 12.414], [8.53, 4.508, 9.02], [4.629, 0.889, 9.561], [1.906, 10.106, 6.858], [2.13, 1.106, 6.282], [8.832, 1.326, 11.372], [5.07, 1.144, 6.496], [5.334, 5.141, 7.514], [3.669, 9.108, 11.488], [4.928, 8.329, 12.157], [5.787, 1.697, 10.325], [6.488, 7.841, 10.102], [7.746, 10.481, 5.884], [3.649, 1.097, 5.698], [9.071, 6.394, 5.65], [5.214, 4.898, 10.079], [5.396, 3.452, 12.301], [9.815, 1.931, 7.383], [0.899, 1.515, 5.283], [6.611, 5.405, 15.964], [9.45, 4.824, 7.712], [9.256, 0.728, 8.322], [8.181, 7.773, 7.81], [7.981, 8.925, 5.444], [3.452, 5.144, 11.987], [7.865, 5.038, 18.9], [8.751, 1.072, 5.166], [1.358, 8.393, 13.152], [9.05, 8.257, 10.198], [1.096, 3.04, 9.77], [3.581, 8.441, 19.673], [7.994, 8.552, 24.24], [2.395, 6.81, 19.244], [9.744, 5.967, 23.141], [6.241, 0.716, 23.138], [4.522, 4.453, 20.57], [6.242, 5.965, 23.142], [3.266, 1.907, 18.625], [8.029, 3.921, 20.605], [8.268, 2.385, 19.081], [6.415, 1.397, 19.199], [10.483, 8.484, 12.305], [2.74, 9.846, 24.61], [9.731, 2.989, 21.088], [0.997, 4.559, 22.662], [2.82, 3.092, 20.509], [0.993, 8.554, 24.241], [2.742, 5.966, 23.146], [0.989, 9.808, 22.657], [5.095, -0.163, 18.823], [8.194, 7.546, 18.332], [4.49, 9.803, 22.654], [0.993, 3.302, 24.243], [7.994, 1.829, 22.851], [2.74, 2.152, 24.666], [6.27, 5.525, 21.024], [9.773, 0.692, 17.988], [5.856, 9.822, 16.126], [9.668, 5.533, 20.788], [9.744, 7.403, 24.668], [3.11, 9.752, 16.069], [6.242, 9.844, 24.611], [7.532, 9.08, 17.108], [0.994, 7.084, 22.851], [1.135, 2.255, 19.364], [10.631, 7.018, 16.825], [9.74, 9.845, 24.615], [4.23, 9.029, 17.526], [9.744, 0.716, 23.14], [4.493, 8.552, 24.239], [6.46, 6.595, 19.172], [2.742, 7.406, 24.669], [2.675, 7.623, 17.387], [6.394, 8.074, 20.468], [7.994, 9.802, 22.655], [4.492, 7.078, 22.853], [7.782, -0.004, 18.451], [7.642, 7.35, 15.254], [1.042, -0.128, 17.871], [5.049, 9.367, 20.643], [0.992, 1.836, 22.848], [9.81, 6.354, 18.806], [10.32, 5.85, 14.896], [7.993, 7.079, 22.852], [9.739, 4.594, 24.612], [1.17, 8.894, 16.583], [4.552, 5.668, 19.02], [1.278, 3.135, 15.305], [6.242, 2.152, 24.665], [4.489, 4.551, 22.659], [11.321, 4.029, 20.624], [6.163, 0.544, 21.034], [7.99, 4.553, 22.657], [4.492, 1.829, 22.851], [6.24, 4.593, 24.615], [4.491, 3.3, 24.242], [9.744, 2.153, 24.668], [2.74, 0.718, 23.137], [1.059, 5.137, 18.938], [6.243, 7.403, 24.666], [7.993, 3.3, 24.24], [2.742, 4.595, 24.622], [5.793, 7.713, 17.602], [9.411, 9.592, 16.66], [5.848, 2.434, 16.188], [4.396, 7.122, 14.877], [1.902, 2.35, 14.744], [1.004, 8.762, 14.65], [7.115, 6.366, 15.587], [4.486, 0.227, 14.65], [3.294, 5.15, 15.394], [6.038, 2.596, 17.506], [11.155, 7.688, 19.382], [6.844, 2.738, 15.464], [7.621, 2.138, 12.032], [2.516, 1.539, 14.151], [2.425, 2.33, 19.39], [4.729, 2.011, 15.786], [6.04, 3.097, 20.308], [10.175, 6.008, 16.078], [9.592, 2.053, 16.722], [3.835, 6.134, 15.135], [5.382, 0.86, 12.877], [2.763, 5.699, 21.019], [8.178, 3.483, 17.111]]}, "run_times": ["melt and quench of 2 cells with the learned potential PET-MAD, 64 runs (167 atoms): 2,391 to 5,762 s each on 4 vCPUs (AMD EPYC, Intel Xeon).", "r²SCAN relaxation, 122 runs (167 atoms): 195 to 1,183 s each on 16 vCPUs (AMD EPYC, Intel Xeon).", "HSE06 single point, 4 runs (167 atoms): 502 to 599 s each on 16 vCPUs (AMD EPYC).", "r²SCAN relaxation (167 atoms): 534 s on 16 vCPUs (AMD EPYC)."]}